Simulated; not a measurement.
{"formula": "Zn3Te2Se", "space_group": "Cc", "property": "doping limits", "method": {"name": "r²SCAN+rVV10 supercells of the charged native defects, at one k-point, corrected for their size, and set against HSE06's band edges", "program": "VASP 6.6.1, with our DFT code for the band edges and the permittivity, and pydefect 0.10.1 for the correction", "known_error": "Where two crystals' limits differed by 0.75 eV or more, the one with the lower value had reached the higher measured carrier density in 26 of 26 p-type pairs, mostly against three oxides, and 36 of 47 n-type ones, and in wide gaps the limits can be too hopeful by 0.7 eV or more."}, "notes": ["The limits are from vacancies of Zn, Te and Se; interstitial Zn, Te and Se; the antisites Se on Zn, Te on Zn, Zn on Se and Zn on Te. Net charges are in brackets, with any spin. With its electrons paired, each is taken at its usual charges, or, if it has none, at growing charges of both signs, up to one that is too great for it, and beyond 4 only as far as its ions' full charges lead. Unpaired electrons are tried where one of those states has a level for them. A listed state needn't be the defect's stable one anywhere in the gap, and at a high charge may include carriers that the host traps beside it. The supercell has 48 atoms, and its images lie 11.1 Å apart. There, at one mean-value k-point, away from Γ, VASP relaxed 72 defect structures with PBEsol, and then, with r²SCAN+rVV10, each defect's best at each charge that it held. A relaxation stops, often at its first step in the second functional, once it is predicted to gain under 4 meV more in the first or 8 meV in the second, and that gain is counted. One that runs out of steps may have up to 50 meV left. The size correction (after Kumagai and Oba) uses a static permittivity of 10.1 to 10.2 by axis.", "A limit is the Fermi level at which the first of these native defects costs nothing, and says nothing of whether a dopant dissolves or is shallow.", "The remaining notes are on the crystal's structure and ground state.", "The gap in r²SCAN+rVV10 is typically 20 to 30% too narrow, by our tests.", "With spin–orbit coupling a gap in r²SCAN+rVV10 is usually too narrow, so it needn't be nearer the real one than the gap without."], "caution": "Some of these results are doubtful; see the notes after them.", "values": {"host_band_gap_eV": 2.23, "p_type_limit_above_valence_band_eV": -0.51, "n_type_limit_below_conduction_band_eV": 0.29, "growth_for_these_limits": "the best for each doping"}, "structure": {"cell": {"a": 7.269, "b": 12.589, "c": 7.265, "beta": 109.43}, "sites": [["Zn", "4a", 0, 0.0751, 0], ["Zn", "4a", 0.0044, 0.2396, 0.5187], ["Zn", "4a", 0.0268, 0.4165, 0.0199], ["Te", "4a", 0.3847, 0.0846, 0.1374], ["Te", "4a", 0.3854, 0.253, 0.6371], ["Se", "4a", 0.3853, 0.42, 0.1382]], "relaxed_in": "r²SCAN+rVV10", "starting_structure": "a calculated one from the Alexandria database"}, "ground_state": {"method": "r²SCAN+rVV10", "program": "our DFT code", "energy_above_hull_meV_per_atom": 13, "magnetic_order": "none"}, "notes_on_the_results": {"notes": ["Aligned by the mean electrostatic potential, HSE06's valence-band top lies 0.27 eV below r²SCAN+rVV10's, and its conduction-band bottom 0.24 eV above r²SCAN+rVV10's, whose gap is 1.72 eV with the supercell's settings. These values leave out spin–orbit coupling, which narrows the ground state's gap by 0.21 eV. The chemical potentials are bounded by the crystal's competing phases, calculated in our DFT code with r²SCAN+rVV10 at 0 K. Any lower form of its own formula is ignored. These energies put the crystal 13 meV per atom above its competing phases of other formulas, which is within the functional's error, so it is taken as level with them, which narrows the chemical potentials' range or fixes them.", "p-type limit: −0.51 eV, counted from the valence-band top into the gap, and so inside the band. Only with the Fermi level there would interstitial Zn (2+) cost nothing. This is with chemical potentials, counted from the elements at 0 K, of −1.07 eV for Zn, 0.00 eV for Te and −0.59 eV for Se, in equilibrium with elemental Te, solid ZnSe from the Materials Project and solid ZnTe from the Materials Project.", "In that growth, with the Fermi level at the valence-band top, the formation energies, in the order in which the donors would pin it, are 1.02 eV for interstitial Zn (2+), 1.29 eV for Te on Zn (2+), 1.62 eV for the Te vacancy (2+), 1.73 eV for the Se vacancy (2+), 1.98 eV for Se on Zn (2+), 1.47 eV for Te on Zn (+, spin 1/2), 3.21 eV for Zn on Te (2+), 3.24 eV for Zn on Se (2+), 2.01 eV for Se on Zn (+, spin 1/2), 2.53 eV for interstitial Zn (+, spin 1/2), 3.91 eV for Zn on Se (+, spin 1/2) and 3.94 eV for Zn on Te (+, spin 1/2). Interstitial Zn (2+) has 1 Se at 2.54 Å, 3 Te at 2.66 Å and 3 Zn at 2.95 to 3.06 Å.", "n-type limit: 0.29 eV, counted from the conduction-band bottom into the gap. With the Fermi level there, the Zn vacancy (2−) costs nothing. By HSE06's edges that is too near the edge to tell whether n-type doping is hindered. This is with chemical potentials, counted from the elements at 0 K, of 0.00 eV for Zn, −1.07 eV for Te and −1.66 eV for Se, in equilibrium with elemental Zn, solid ZnSe from the Materials Project and solid ZnTe from the Materials Project.", "In that growth, with the Fermi level at the conduction-band bottom, the formation energies, in the order in which the acceptors would pin it, are −0.57 eV for the Zn vacancy (2−), 1.42 eV for the Te vacancy (3−, spin 1/2), 0.98 eV for the Te vacancy (2−), 1.48 eV for the Se vacancy (3−, spin 1/2), 0.99 eV for the Se vacancy (2−), 1.31 eV for Zn on Te (2−), 2.74 eV for Zn on Te (4−), 2.11 eV for Zn on Te (3−, spin 1/2), 2.92 eV for Zn on Se (4−), 1.50 eV for Zn on Se (2−), 2.27 eV for Zn on Se (3−, spin 1/2), 1.67 eV for Zn on Te (−, spin 1/2), 3.56 eV for interstitial Se (2−), 1.79 eV for the Se vacancy (−, spin 1/2), 1.84 eV for Zn on Se (−, spin 1/2), 1.95 eV for the Te vacancy (−, spin 1/2), 4.51 eV for interstitial Te (2−), 4.12 eV for interstitial Se (−, spin 1/2) and 4.67 eV for interstitial Te (−, spin 1/2). Where a defect costs more at a greater charge, by these energies it never takes that charge with the Fermi level in the gap. Around the Zn vacancy (2−), its 2 nearest Se (at first 2.47 Å away) move about 0.1 Å inwards, and its 2 nearest Te (at first 2.64 Å away) move about 0.2 Å inwards.", "Se on Zn (4+), Se on Zn (3+), Te on Zn (4+), Te on Zn (3+), Zn on Se (4+), Zn on Se (3+), Zn on Te (4+) and Zn on Te (3+) are left out, since each doesn't hold that charge here, and takes electrons from the valence band or from distant atoms. Whether a defect holds a charge was tested only in PBEsol or r²SCAN, so a state that is left out might be held with the Fermi level between r²SCAN's band edge and HSE06's. The p-type limit lies beyond r²SCAN's own band edge, so such a state could pin the Fermi level sooner."]}, "run_times": {"this_property": ["Our DFT code, r²SCAN single point, 2 runs (12 atoms): 22 s (5×5×5 k-mesh) and 29 s (36 k-points) on 4 vCPUs.", "Our DFT code, r²SCAN single point with band energies, 2 runs (12 atoms, 36 k-points): 11 s (bands at 83 k-points) and 11 s (bands at 19 k-points) on 16 vCPUs (AMD EPYC).", "Our DFT code, r²SCAN single point with band energies (12 atoms, 4×4×4 k-mesh, bands at 4 k-points): 25 s on 4 vCPUs (AMD EPYC).", "Our DFT code, HSE06 single point with band energies (12 atoms, 36 k-points, bands at 2 k-points): 2.5 min on 16 vCPUs (AMD EPYC).", "Our DFT code, r²SCAN DFPT Γ-point phonons, permittivity and Born charges with their ground state (12 atoms, 60 k-points, 5×5×5 k-mesh for the density and further k-points of its own for the field's response): 3.7 min on 16 vCPUs (AMD EPYC).", "pydefect, finite-size charge corrections, 103 runs: 1 to 4 s each on 4 vCPUs, summing to 3.5 min.", "Its runs, timed or not, include those on the perfect crystal, and any on an element, but not those behind its hull of competing phases."]}}